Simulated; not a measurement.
{"formula": "In2Ta3Cl9", "space_group": "C2/m", "property": "point defect", "of": {"defect": "S on Cl's site", "site": ["Cl", "4g", 0, 0.2686, 0]}, "method": {"name": "HSE06 supercell at one k-point, with the atoms held where r²SCAN+rVV10 left them after a search in PBEsol, and corrected for its size", "program": "VASP 6.6.1, with our DFT code for the band gap and the permittivities, and pydefect 0.10.1 for the correction"}, "notes": ["Only the nearest neighbours are listed, so longer bonds may be left out.", "The remaining notes are on the crystal's structure and ground state.", "The gap of a halide in r²SCAN+rVV10 is typically 25 to 35% too narrow, by our tests.", "With spin–orbit coupling a gap in r²SCAN+rVV10 is usually too narrow, so it needn't be nearer the real one than the gap without."], "caution": "Some of these results are doubtful; see the notes after them.", "structure": {"cell": {"a": 11.067, "b": 14.834, "c": 9.483, "beta": 117.2}, "sites": [["In", "8j", 0.1007, 0.1477, 0.34], ["Ta", "4i", 0.3992, 0, 0.1345], ["Ta", "8j", 0.1274, 0.4035, 0.1417], ["Cl", "4g", 0, 0.2686, 0], ["Cl", "4i", 0.1908, 0, 0.6609], ["Cl", "4i", 0.2698, 0, 0.3022], ["Cl", "8j", 0.033, 0.3838, 0.3294], ["Cl", "8j", 0.2096, 0.2218, 0.6745], ["Cl", "8j", 0.2288, 0.1163, 0.9908]], "relaxed_in": "r²SCAN+rVV10", "starting_structure": "a calculated one from the Materials Project"}, "values": {"host_band_gap_eV": 1.67, "stable_charges": [0, -1], "transition_levels": [{"charges": "0/-1", "above_valence_band_eV": null, "below_conduction_band_eV": null}]}, "ground_state": {"method": "r²SCAN+rVV10", "program": "our DFT code", "energy_above_hull_meV_per_atom": 0, "magnetic_order": "none"}, "notes_on_the_results": {"notes": ["Charges from +1 to −1 were calculated, in a supercell of 56 atoms whose images lie 11.1 Å apart. There, at one mean-value k-point, away from Γ, VASP relaxed ten defect structures with PBEsol, and then, with r²SCAN+rVV10, the best at each charge that the defect held. A relaxation stops, often at its first step in the second functional, once it is predicted to gain under 4 meV more in the first or 8 meV in the second, and that gain is counted. One that runs out of steps may have up to 50 meV left. The size correction (after Kumagai and Oba) uses a static permittivity of 9.7 to 12.4 by axis. Of three sites it is on the one that is lowest at a charge of −1, by 0.22 and 1.04 eV in PBEsol. Its other charges were started only there, and on another site its levels may differ. Of the six sites that Cl has, only three were calculated.", "VASP then ran HSE06 on two of the defect's structures and on the perfect cell, with the atoms held. Those are the states that were stable in r²SCAN or might become so, and the hybrid hasn't tested any other charge. The valence-band top is the perfect cell's highest level, moved by r²SCAN's step from its k-point to the true top, and the gap of 1.7 eV is HSE06's by our DFT code. These values leave out spin–orbit coupling, which narrows the ground state's gap by 0.12 eV.", "A carrier that is widely spread in r²SCAN isn't shown to be localised in the hybrid. In so small a cell its exchange with itself and the size correction then make its level too deep, so that isn't settled. In our tests such acceptors came out 0.15 to 0.35 eV deeper than measured.", "As the Fermi level rises through the gap, the defect's charge goes from 0 to −1. (0/−1) isn't settled, and came out 0.55 eV above the valence-band top and 1.11 eV below the conduction-band bottom. No positive state was found to be stable in the gap.", "Counting from the valence-band top, the study from r²SCAN+rVV10's energies, in the same gap, has (0/−1) not settled.", "At a charge of −1, it has 2 Ta at 2.42 Å, where Cl had 2 Ta at 2.46 Å. At a charge of 0, with one unpaired electron and 71% of the atoms' spin on four Ta, it has 2 Ta at 2.39 Å, where Cl had 2 Ta at 2.46 Å.", "At a charge of 0 the structure wasn't relaxed in the hybrid, and may spread the hole too far in so polar a crystal, so its level may be deeper."], "on_the_method": {"known_error": "Only two deep acceptors' levels were checked, which were 0.06 and 0.13 eV deeper than measured."}}, "run_times": {"this_property": ["Our DFT code, r²SCAN single point (28 atoms, 16 k-points): 22 s on 4 vCPUs (AMD EPYC).", "Our DFT code, r²SCAN single point (28 atoms, 60 k-points): 17 s on 16 vCPUs (AMD EPYC).", "Our DFT code, r²SCAN single point with band energies, 2 runs (28 atoms, 16 k-points): 15 s (bands at 15 k-points) and 21 s (bands at 45 k-points) on 16 vCPUs (AMD EPYC).", "Our DFT code, HSE06 single point with band energies (28 atoms, 3×3×3 k-mesh, bands at 3 k-points): 4.2 min on 32 vCPUs (AMD EPYC).", "Our DFT code, r²SCAN single point with band energies (28 atoms, 36 k-points, bands at 4 k-points): 8 s on 16 vCPUs (AMD EPYC).", "Our DFT code, r²SCAN DFPT Γ-point phonons, permittivity and Born charges with their ground state (28 atoms, 36 k-points, further k-points of its own for the field's response): 3.1 min on 16 vCPUs (AMD EPYC).", "pydefect, finite-size charge corrections, 30 runs: 2 to 4 s each on 4 vCPUs (AMD EPYC), summing to 88 s.", "Its runs, timed or not, include those on the perfect crystal, and the semilocal search for the defect's structures."]}}